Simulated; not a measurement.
{"formula": "K2CuNbS4", "space_group": "Fddd", "property": "the band gap in LAK, TASK, mTASK or HLE17, semilocal stand-ins for a hybrid", "method": {"name": "a meta-GGA made for gaps, starting from the crystal as relaxed in r²SCAN+rVV10", "program": "VASP 6.6.1", "settings": {"functional": "HLE17"}, "run_in": "HLE17", "in_general": "Each meta-GGA is self-consistent on the ground state's structure and magnetic order, without spin–orbit coupling. In our tests against measured gaps, mean errors for s–p semiconductors and wide-gap insulators were: TASK +0.1 and −0.5 eV, mTASK +0.4 and +0.5, LAK −0.2 and −2.4, HLE17 −0.3 and −1.7, and r²SCAN −0.6 and −2.5. All were low for oxides with empty d shells, and TASK averaged −0.7 in oxides and fluorides. VASP gives the levels, and our own scripts find the band edges. Any check in GPAW calls Libxc through a wrapper of our own for LAK and HLE17, and makes some of its PAW files afresh.", "caveats": ["HLE17's authors scaled its exchange and correlation empirically, partly to match semiconductors' measured band gaps, and this crystal may have been among those used."]}, "structure": {"origin_choice": 2, "cell": {"a": 5.525, "b": 12.969, "c": 22.868}, "sites": [["K", "16g", 0.125, 0.125, 0.446], ["Cu", "8a", 0.125, 0.125, 0.125], ["Nb", "8b", 0.125, 0.125, 0.625], ["S", "32h", 0.1196, 0.2732, 0.9313]], "relaxed_in": "r²SCAN+rVV10", "starting_structure": "a measured one from the Crystallography Open Database"}, "values": {"band_gap_in_HLE17_in_eV": 2.17, "excess_of_the_least_direct_gap_over_the_band_gap_in_HLE17_in_eV": 0.2}, "notes_on_the_results": {"notes": ["Band gap in HLE17, by VASP, on the structure that r²SCAN+rVV10 gave: 2.17 eV, indirect, from a point near k = (0.48, 0, 0) to Γ. The least direct gap is 2.37 eV, at a point near k = (0.47, 0, 0). Here k is in the reciprocal axes of the conventional cell.", "Band gap in r²SCAN+rVV10 itself, by our DFT code in the ground state: 2.20 eV, indirect, from a point near k = (0.47, 0, 0) to a point near k = (0, 0, 0.72)."]}, "run_times": {"this_calculation": ["VASP, HLE17 ground state and band-edge search (16 atoms, 20 k-points): 21 min on 16 vCPUs (AMD EPYC)."]}}